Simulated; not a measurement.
{"formula": "Sr2BiV3O11", "space_group": "P-1", "property": "point defect", "of": {"defect": "La on Sr's site", "site": ["Sr", "2i", 0.147, 0.2543, 0.4761]}, "method": {"name": "HSE06 supercell at one k-point, with the atoms held where r²SCAN left them after a search in PBEsol, and corrected for its size", "program": "VASP 6.6.1, with our DFT code for the band gap and the permittivities, and pydefect 0.10.1 for the correction"}, "notes": ["Charges from +1 to −1 were calculated, in a supercell of 68 atoms whose images lie 9.7 Å apart. There, at one mean-value k-point, away from Γ, VASP relaxed twelve defect structures with PBEsol, and then, with r²SCAN, the best at each charge that the defect held. A relaxation stops, often at its first step in the second functional, once it is predicted to gain under 4 meV more in the first or 8 meV in the second, and that gain is counted. One that runs out of steps may have up to 50 meV left. The size correction (after Kumagai and Oba) uses a static permittivity of 12.8 to 20.0 by axis. Of two sites it is on the one that is lowest at a charge of +1, by 0.11 eV in PBEsol. Its other charges were started only there, and on another site its levels may differ.", "Only the nearest neighbours are listed, so longer bonds may be left out.", "In such a compound of Bi and V, HSE06's gap may be too wide as well as too narrow, and the levels' depths err with it."], "caution": "Some of these results are doubtful; see the notes after them.", "values": {"host_band_gap_eV": 4.05, "stable_charges": [1, 0], "further_charges_may_be_stable": true, "transition_levels": [{"charges": "+1/0", "above_valence_band_eV": 2.94, "below_conduction_band_eV": 1.11}]}, "structure": {"cell": {"a": 6.984, "b": 7.009, "c": 10.225, "alpha": 98.87, "beta": 95.76, "gamma": 92.54}, "sites": [["Sr", "2i", 0.147, 0.2543, 0.4761], ["Sr", "2i", 0.1583, 0.6079, 0.8646], ["Bi", "2i", 0.3468, 0.076, 0.1406], ["V", "2i", 0.1392, 0.1114, 0.8351], ["V", "2i", 0.3423, 0.7634, 0.5391], ["V", "2i", 0.3683, 0.5769, 0.237], ["O", "2i", 0.0451, 0.0578, 0.2327], ["O", "2i", 0.084, 0.2584, 0.9726], ["O", "2i", 0.1634, 0.4655, 0.2633], ["O", "2i", 0.1861, 0.9139, 0.489], ["O", "2i", 0.2002, 0.2576, 0.7301], ["O", "2i", 0.1998, 0.6041, 0.5986], ["O", "2i", 0.3276, 0.7493, 0.1375], ["O", "2i", 0.3285, 0.9719, 0.8927], ["O", "2i", 0.4686, 0.1264, 0.3506], ["O", "2i", 0.4734, 0.6596, 0.4055], ["O", "2i", 0.4926, 0.4026, 0.1561]], "relaxed_in": "r²SCAN", "starting_structure": "a calculated one from the Materials Project"}, "ground_state": {"method": "r²SCAN", "program": "our DFT code", "energy_above_hull_meV_per_atom": 0, "magnetic_order": "none"}, "notes_on_the_results": {"notes": ["VASP then ran HSE06 on two of the defect's structures and on the perfect cell, with the atoms held. Those are the states that were stable in r²SCAN or might become so, with any other spin that lay lowest in PBEsol but that neither of the two could hold, and the hybrid hasn't tested any other charge. The valence-band top is the perfect cell's highest level, moved by r²SCAN's step from its k-point to the true top, and the gap of 4.0 eV is HSE06's by our DFT code. These values leave out spin–orbit coupling, which narrows the ground state's gap by 0.09 eV.", "As the Fermi level rises through the gap, the defect's charge goes from +1 to 0. (+1/0) lies 2.94 eV above the valence-band top and 1.11 eV below the conduction-band bottom. No negative state was found to be stable in the gap (but no starting structure put a second electron into the first one's distortion).", "Counting from the valence-band top, the study from r²SCAN's energies, in the same gap, has (+1/0) at 2.96 eV. That study's energy at a charge of 0 isn't plain r²SCAN's, whose self-interaction tends to spread a carrier. The trapped electron's energy is taken from its orbital, as calculated in the same structure without that carrier.", "At a charge of +1, it has 9 O at 2.38 to 2.76 Å, where Sr had 9 O at 2.44 to 2.82 Å. At a charge of 0, with one unpaired electron and 86% of the atoms' spin on one V, it has 9 O at 2.40 to 2.80 Å, where Sr had 9 O at 2.44 to 2.82 Å.", "At a charge of 0, HSE06 leaves a force of 0.7 eV/Å, net of any in the perfect cell, on an atom, so that state might gain up to some tenths of an eV by relaxing. With self-interaction taken out, the study in r²SCAN traps an electron 1.09 eV from the conduction-band bottom, at a charge of 0. Methods can differ by half an eV or more on such a carrier, even on one structure.", "Where La has a partly filled d or f shell, its levels are less sure, since its structures and spins come from semilocal functionals, and a hybrid too can misplace such a shell. At a charge of −1 the extra electrons spread widely from each of the search's usual starting structures that settled in PBEsol, whose conduction band lies too low. So four distorted starting structures were relaxed again at a k-point where that band lies 0.12 eV higher. None gave a settled structure with those electrons localised in the gap. A DX centre isn't ruled out.", "The remaining notes are on the crystal's structure and ground state.", "Without spin–orbit coupling, a wide gap in r²SCAN of an oxide of Bi is typically within about 10% of the measured edge of absorption."], "on_the_method": {"known_error": "Twenty donors' levels were 0.13 eV from measured ones on average, but the eight deeper than 0.1 eV were 0.3 off and the worst 1.2."}}, "run_times": {"this_property": ["Our DFT code, r²SCAN single point (34 atoms, 24 k-points): 10 s on 16 vCPUs (AMD EPYC).", "Our DFT code, HSE06 single point with band energies (34 atoms, 12 k-points, bands at 2 k-points): 3.6 min on 16 vCPUs (AMD EPYC).", "Our DFT code, r²SCAN single point with band energies (34 atoms, 40 k-points, bands at 4 k-points): 15 s on 16 vCPUs (AMD EPYC).", "Our DFT code, r²SCAN DFPT Γ-point phonons, permittivity and Born charges with their ground state (34 atoms, 24 k-points, further k-points of its own for the field's response): 2.3 min on 16 vCPUs (Intel Xeon).", "pydefect, finite-size charge corrections, 22 runs: 2 to 4 s each on 4 vCPUs, summing to 54 s.", "Its runs, timed or not, include those on the perfect crystal, and the semilocal search for the defect's structures."]}}